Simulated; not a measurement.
{"fragment": "Ru(CH2CHCHCH)(PhEt)", "formula": "RuC12H15", "abbreviations": {"PhEt": "ethylbenzene, C8H10"}, "face": "Ru(10-11)", "about": "Part of a network of reactions for the thermal atomic layer deposition of Ru on itself. The slab was cut from the crystal at rev-vdW-DF2's lattice (a = 2.711, c = 4.276 Å), and is 6.5 Å thick, with its lowest 50% of atoms held. In rev-vdW-DF2 its surface energy is 10% above that of the lowest face that was tried, (0001). In rev-vdW-DF2's tests of this slab with Cl, CO and an adatom, a finer k-mesh than the energies' moved an energy of adsorption by up to 0.02 eV (1.0%), a wider cell (where the site was the same) by 0.008 eV (0.4%), and more held layers by 0.09 eV (4.8%), where the percentages are of those energies' mean size.", "method": "Plane-wave PAW DFT. rev-vdW-DF2 made the structures and vibrations, from starts that learned potentials proposed, and r²SCAN+rVV10, optB88-vdW and RPBE are single points on those structures. optB88-vdW is close kin to rev-vdW-DF2, so their agreement shows little, and RPBE has no dispersion, so it binds large fragments too weakly. A star marks what is adsorbed. Each fragment is alone in its cell on a clean face, where a film that grows is crowded and rough. Energies are electronic, with no zero-point energy unless they say so. The slab is Ru96, with its lowest 48 atoms held, in a cell of 1.59 nm² by 25 Å, with a dipole correction. Its k-mesh is 2×2 shifted for structures and 2×2 shifted for energies, which are extrapolated from a Gaussian smearing of 0.2 eV. Each energy had a search for lower electronic states. rev-vdW-DF2's also tested for a magnet, and the other methods have spin only where it found one. Free molecules and solids were relaxed in rev-vdW-DF2 too, in cells and meshes of their own, and each method has one cutoff for them and the slab. Atoms count as bonded within 1.22 times the sum of their covalent radii plus 0.1 Å, and hollows of different stacking aren't told apart. Wavenumbers are with the slab held still, so by the reduced mass the stretch of a bond to one of its atoms is too low, by up to about half where that atom is much the lighter.", "search": "The learned potential PET-MAD relaxed 112 starts, which were made by docking it at random sites. It then tried 96 changes to the lowest. Another learned potential relaxed 144 more starts. DFT relaxed 4 of the proposed structures.", "known_errors": ["Against 9 binding energies of H, O and small molecules on Ru, Rh and Ir, derived from measurements, the mean absolute error was 0.33 eV (29% of the mean size) in rev-vdW-DF2, 0.49 (43%) in r²SCAN+rVV10, 0.33 (29%) in optB88-vdW and 0.29 (25%) in RPBE. In rev-vdW-DF2, all of them were too strong. RPBE's error is mostly that of NH₃ and two alkanes, which it binds too weakly or not at all. In rev-vdW-DF2, 7 differences between them of over 0.2 eV (0.61 on average) were 25% off, and 100% had the right sign. So rev-vdW-DF2 missed our pass mark (0.2 eV and 25%, with differences under 50% off and 85% right in sign). Trends between faces are barely tested. No measured case had a halogen, a precursor or a large ligand, or was on Mo or a compound.", "In all 26 whole reactions that were checked against tabulated enthalpies (of metal halides, carbonyls and RuO₄), all four methods put the way from the gaseous precursor to the film too far uphill, by a mean 1.6 to 1.9 eV a molecule (47% to 57% of the mean size). Their spread doesn't show this error, and how it's shared among the steps is unknown.", "A random 75 early fragments were searched again, about three times as hard and from another seed. In rev-vdW-DF2 that found a state over 0.1 eV lower (3% of a mean formation energy) in 6 of them, by at most 0.8 eV. The larger ones among them had had about 50 to 65 starts on PET-MAD, where later ones have 112."], "first_starts_that_became_something_else_on_PET-MAD": {"Ru(CHCHCHCH)(PhEt)* + H*": 4, "Ru(CH2CHCCH)(PhEt)* + H*": 2, "Ru(CH2CCHCH)(PhEt)* + H*": 2, "RuH(CH2CHCHC)(PhEt)*": 2, "others": 6}, "formation_energy_eV": {"reaction": "Ru(solid) + 12 CH4(g) → Ru(CH2CHCHCH)(PhEt)* + 16.5 H2(g)", "rev-vdW-DF2": 8.66, "r²SCAN+rVV10": 9.61, "optB88-vdW": 8.78, "RPBE": 13.18, "range": "4.52 eV, 45% of their mean size (0.95 eV without RPBE)", "signs": "agree"}, "in_rev-vdW-DF2": {"bonded": "Ru to 4 Ru; C to 1 Ru (×7); C to 2 Ru", "bonds_to_the_slab_Å": {"Ru1–Ru(s)": [2.46, 2.46, 2.85, 2.87], "C10–Ru(s)": [2.21], "C12–Ru(s)": [2.21], "C14–Ru(s)": [2.19], "C16–Ru(s)": [2.24], "C20–Ru(s)": [2.13], "C22–Ru(s)": [2.44], "C24–Ru(s)": [2.16], "C26–Ru(s)": [2.18, 2.34]}, "own_bonds_Å": {"C2–C6": 1.53, "Ru1–C9": 2.2, "C6–C9": 1.53, "C9–C10": 1.47, "C10–C12": 1.44, "C12–C14": 1.46, "C14–C16": 1.44, "Ru1–C18": 2.32, "C9–C18": 1.43, "C16–C18": 1.47, "Ru1–C20": 2.0, "C20–C22": 1.42, "C22–C24": 1.45, "C24–C26": 1.48, "C26–H28": 1.14}, "bader_charge_e": -0.79, "bader_charges_e": {"Ru1": 0.33, "C2": 0.02, "C6": 0.05, "C9": -0.1, "C10": -0.11, "C12": -0.14, "C14": -0.12, "C16": -0.1, "C18": -0.11, "C20": -0.38, "C22": -0.08, "C24": -0.11, "C26": -0.26}, "work_function_eV": {"clean": 5.2, "with_it": 4.09}, "d_band_centre_of_the_bonded_atoms_when_clean_eV": -1.38, "largest_move_of_a_slab_atom_Å": 0.15, "wavenumbers_cm-1": "54 62 96 120 123 131 148 152 170 205 224 233 250 269 320 327 335 358 372 384 431 438 457 474 509 533 544 602 633 683 706 732 760 774 777 808 832 864 868 887 889 944 955 974 995 1029 1040 1044 1058 1082 1102 1123 1127 1226 1234 1246 1287 1293 1298 1334 1345 1347 1369 1381 1385 1416 1422 1441 1455 2515 2842 2870 2878 2882 2927 2940 2953 3003 3003 3011 3014 3014 3044 3054", "poses_and_their_eV_above_it_on_the_structures_mesh": [["Ru to 4 Ru; C to 1 Ru (×7); C to 2 Ru", 0.0], ["Ru to 5 Ru; C to 1 Ru (×8); C to 3 Ru", 0.21], ["Ru to 4 Ru; C to 1 Ru (×5); C to 2 Ru (×2)", 0.23]], "structure_Å": "Ru1 0.00 0.00 1.63; C2 2.42 0.90 4.01; H3 3.46 0.54 3.96; H4 2.23 1.50 3.11; H5 2.34 1.56 4.89; C6 1.43 -0.27 4.15; H7 0.42 0.11 4.41; H8 1.73 -0.90 5.01; C9 1.31 -1.19 2.94; C10 2.55 -1.65 2.30; H11 3.46 -1.10 2.54; C12 2.70 -3.03 1.91; H13 3.71 -3.47 2.00; C14 1.57 -3.95 2.03; H15 1.78 -4.98 2.33; C16 0.27 -3.39 2.28; H17 -0.52 -4.07 2.64; C18 0.15 -2.01 2.78; H19 -0.71 -1.83 3.44; C20 -0.77 1.76 2.16; H21 0.07 2.16 2.77; C22 -1.92 2.60 2.14; H23 -1.79 3.59 2.60; C24 -3.29 2.24 1.86; H25 -4.04 2.93 2.26; C26 -3.69 0.82 1.70; H27 -3.29 0.08 2.43; H28 -4.82 0.72 1.79; Ru(s) 1.43 0.67 -0.26; Ru(s) -0.42 -1.50 -0.28; Ru(s) -0.59 2.34 0.12; Ru(s) -2.41 0.11 0.08; Ru(s) 2.29 -1.81 0.11; Ru(s) 0.47 -3.95 0.13; Ru(s) -3.25 2.68 -0.26; Ru(s) -4.97 0.57 -0.23"}, "run_times": ["a search for a fragment's poses with the learned potential PET-MAD (124 atoms): 1,188 s on 16 vCPUs (Intel Xeon).", "relaxations with a learned potential, and not DFT (124 atoms): 49 s on one shared H100.", "rev-vdW-DF2 relaxation of a slab, 5 runs (96 to 124 atoms): 107 to 2,365 s each on 16 vCPUs (AMD EPYC, Intel Xeon).", "rev-vdW-DF2 single point on a slab, with a search for lower electronic states, 3 runs (96 to 124 atoms): 45 to 691 s each on 16 vCPUs (AMD EPYC, Intel Xeon).", "r²SCAN+rVV10 single point on a slab, with a search for lower electronic states, 2 runs (96 to 124 atoms): 343 to 422 s each on 16 vCPUs (AMD EPYC, Intel Xeon).", "optB88-vdW single point on a slab, with a search for lower electronic states, 2 runs (96 to 124 atoms): 58 to 134 s each on 16 vCPUs (AMD EPYC, Intel Xeon).", "RPBE single point on a slab, with a search for lower electronic states, 2 runs (96 to 124 atoms): 39 to 54 s each on 16 vCPUs (AMD EPYC).", "rev-vdW-DF2 force constants of an adsorbate by finite differences in the DFT code, 5 runs (124 atoms): 1,128 to 3,423 s each on 16 vCPUs (AMD EPYC, Intel Xeon)."]}